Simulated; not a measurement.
{"formula": "IrZnBi", "space_group": "I4/mmm", "property": "optical response and colour of a metal", "method": {"name": "r²SCAN", "program": "dft", "known_error": "In our tests on 21 metals, its reflectance near 633 nm missed the measured one by 4 percentage points in the median, but by 19 to 28 in copper, TiN and AuAl₂, and in an earlier test by 38 in VN."}, "notes": ["The spectrum is that of independent particles, without local fields or spin–orbit coupling. The free electrons' damping isn't calculated, but taken as 0.1 eV. The transitions between bands are smeared by 0.1 eV, and their lifetimes, which would smooth peaks and dips, are left out.", "A reflectance is a flat surface's at normal incidence, and the colour is that of its mirror reflection in daylight. They and ε are means over polarisations. The film is free-standing and has that mean ε, and the sunlight is AM1.5G. The sphere is far smaller than the wavelength, and a value for a range is a mean over photon energy.", "The lowest plasmon is taken as the first energy at which ε₁ rises through zero with an ε₂ under 2, or under 5 if that zero is sharp. The strongest peak of energy loss can lie far higher. Over 8 eV ε₁ often grazes zero, so the plasmon can be many eV wide, and another zero could have counted. Its energy hasn't been tested against measurement."], "values": {"unscreened_plasma_energy_of_free_electrons_eV": 4.68, "least_unscreened_plasma_energy_over_polarisations_eV": 4.23, "polarisation_of_plasmon_and_onset": "across c", "lowest_plasmon_eV": 16.78, "interband_onset_eV": null, "reflectance_percent": {"450 nm": 54, "550 nm": 58, "633 nm": 61, "650 nm": 60}, "permittivity_at_633_nm": {"ε1": -4.7, "ε2": 28}, "interband_ε2": {"0.5 eV": 71, "0.75 eV": 48, "1 eV": 39, "1.25 eV": 36, "1.5 eV": 28, "2 eV": 27, "3 eV": 17, "5 eV": 10}, "plasmonic_quality_−ε1/ε2_at_633_nm": 0.17, "colour_CIELAB": {"L*": 81, "a*": 2, "b*": 3, "C*": 4}, "sunlight_absorbed_by_an_opaque_piece_percent": 39, "daylight_through_a_10_nm_film_percent": 21, "width_of_hyperbolic_range_eV": 0.0, "absorption_of_a_small_sphere_in_water_um2_per_um3": {"400 to 700 nm": 12, "700 to 1350 nm": 4.5}, "mean_interband_ε2_from_800_to_2500_nm": 42}, "structure": {"cell": {"a": 4.048, "c": 13.86}, "sites": [["Ir", "4e", 0, 0, 0.112], ["Zn", "4c", 0, 0.5, 0], ["Bi", "4e", 0, 0, 0.3205]], "relaxed_in": "r²SCAN", "starting_structure": "a calculated one from the Alexandria database"}, "ground_state": {"method": "r²SCAN", "program": "dft", "energy_above_hull_meV_per_atom": 137, "magnetic_order": "none"}, "notes_on_the_results": {"notes": ["The free electrons' plasma energy is 4.68 eV (4.9 across c and 4.2 along c). The plasmon is given for light polarised across c, where the crystal conducts best. With the transitions between bands, the lowest plasmon lies at 16.78 eV, where that polarisation's ε₁ rises through zero and ε₂, with the free electrons' part, is 1.1.", "For light polarised across c, the ε₂ of the transitions between bands is already over 1 at 0.3 eV, the lowest energy that is looked at, so no onset is given. A clear window, in which it stays under 1 just above the plasmon, is looked for only where the plasmon lies under 5 eV.", "At 633 nm, by axis, ε is −9.1 + 33i across c and 4.1 + 19i along c. Depending on the polarisation, it reflects 67% across c and 50% along c, a contrast of 17 points.", "The absorption of a small sphere of it in water has no strong, clear peak between 0.5 and 5 eV, but rises to 54 μm² per μm³ by 5 eV. The sphere's plasmon needs ε₁ near −3.5 and a small ε₂.", "From 1.36 eV to 3.87 eV, ε₁ is negative for one polarisation and positive for another. But to count as hyperbolic it has to be larger in size than ε₂ in both, and no such range is 0.05 eV wide. Within that stretch it comes nearest at 2.28 eV, where ε is −10 + 20i across c and 6.7 + 13i along c."]}, "run_times": {"this_property": ["r²SCAN single point with independent-particle optics (6 atoms, 512 k-points, 90 bands, k·p interpolation between the k-points): 63 s on 4 vCPUs (AMD EPYC)."]}}